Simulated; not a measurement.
{"formula": "La2Zn2O5", "space_group": "Pnma", "property": "spin–orbit splittings at the band edges", "method": {"name": "r²SCAN with spin–orbit coupling", "program": "dft", "known_error": "In our tests on 11 semiconductors with no atom heavier than tellurium, r²SCAN's split-off energies were typically 5% under the measured ones (in Carrier and Wei, arXiv:cond-mat/0403409), while its gaps are usually too narrow, and its spin splittings have had only one test against measurement (Sakano et al., arXiv:1205.3005)."}, "notes": ["The bands, and so the gap, were made self-consistent with spin–orbit coupling, with no atom moved.", "The crystal has an inversion, which with time reversal keeps every level twofold, so no band's spins are split.", "The remaining notes are on the crystal's structure and ground state.", "The gap of an oxide of Zn, Cd, In or tetravalent Sn in r²SCAN is often half the real one."], "values": {"r²SCAN_gap_without_the_coupling_eV": 2.27, "r²SCAN_gap_with_the_coupling_eV": 2.27, "valence_top_at": "Γ", "conduction_bottom_at": "Γ", "valence_spin_splitting_meV": 0, "valence_spin_splitting_coefficient_α_eV_Å": 0, "conduction_spin_splitting_meV": 0, "conduction_spin_splitting_coefficient_α_eV_Å": 0}, "structure": {"cell": {"a": 5.545, "b": 15.868, "c": 5.682}, "sites": [["La", "8d", 0.0288, 0.1133, 0.4882], ["Zn", "4a", 0, 0, 0], ["Zn", "4c", 0.0439, 0.25, 0.9487], ["O", "4c", 0.399, 0.25, 0.8775], ["O", "8d", 0.0353, 0.6415, 0.9189], ["O", "8d", 0.2143, 0.5174, 0.2878]], "relaxed_in": "r²SCAN", "starting_structure": "a calculated one from the Alexandria database"}, "ground_state": {"method": "r²SCAN", "program": "dft", "energy_above_hull_meV_per_atom": 52, "magnetic_order": "none"}, "notes_on_the_results": {"notes": ["Without the coupling, neither edge is a threefold level that lies clear of the other bands, so no split-off energy is given."]}, "run_times": {"this_property": ["r²SCAN+SOC single point with band energies (36 atoms, 18 k-points, with a search for the band edges over many further k-points): 57 s on 16 vCPUs (AMD EPYC)."]}}